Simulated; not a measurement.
{"formula": "NiCu", "space_group": "P4/mmm", "property": "core-level shift in X-ray photoemission", "of": {"line": "Ni 2p", "reference": "NiAl, in space group 221"}, "method": {"name": "r²SCAN without spin–orbit coupling, with a core electron lifted to the Fermi level on one atom in a supercell of 64 atoms, and the valence electrons relaxed (ΔSCF). Our own script subtracts the reference crystal's result", "program": "VASP 6.6.1", "known_error": "Our only tests on magnets were ten lines of Fe, Co, Ni, NiO, Co₃Sn₂S₂, CuBi₂O₄ and VN (to which r²SCAN gives moments), of which divalent Cu's lay 1.5 eV below the measured one, and the others from 0.7 below to 0.4 above, while in ionic oxides without moments most lines were about 1 eV too high."}, "notes": ["A positive shift is a higher binding energy than the reference's. The initial-state part is from the level's depth in the ground state, and the screening part is positive where the hole is screened less well than in the reference. Satellites, vibrations and surfaces are left out.", "The level's depth is from the crystal's own cell, and the screening part from two runs of the supercell with the same settings, with the hole and without. There the hole's atom is a species of its own, and the others may have softer PAW files.", "The reference was calculated at its measured structure."], "caution": "Some of these results are doubtful; see the notes after them.", "structure": {"cell": {"a": 2.484, "c": 3.531}, "sites": [["Ni", "1a", 0, 0, 0], ["Cu", "1d", 0.5, 0.5, 0.5]], "relaxed_in": "r²SCAN", "starting_structure": "an ordered model of a disordered alloy, made by putting other elements into a structure from the Materials Project or the Crystallography Open Database and relaxing it with the learned potential PET-OMat"}, "values": {"binding_energy_from_the_fermi_level_eV": 851.71, "binding_energy_shift_eV": -1.09, "initial_state_part_eV": -0.62, "screening_part_eV": -0.47, "counted_from": "the Fermi level", "reference_counted_from": "the Fermi level"}, "ground_state": {"method": "r²SCAN", "program": "our DFT code", "energy_above_hull_meV_per_atom": 80, "magnetic_order": "ferromagnetic"}, "notes_on_the_results": {"notes": ["The spins were started in the crystal's ferromagnetic order. The reference, NiAl, is calculated with no moments allowed, so any shift includes what the moments themselves do. The calculated moment on Ni, if it is real, would split the line into a multiplet. That is left out, since the level is averaged over both spins, so a spectrum's tallest peak may lie elsewhere. The hole changes its atom's valence moment from 0.4 to 0.0 μB. A real line then has satellites, and this is the energy of its best screened part.", "The remaining notes are on the crystal's structure and ground state.", "Another structure of this formula, one from the Materials Project in space group R-3m, lies 41 meV per atom below the crystal.", "DFT often gives a metal weak moments that the real one lacks, so this one's may not be real."]}, "run_times": {"this_property": ["VASP, r²SCAN ground state with its core levels, 2 runs (2 atoms): 33 s (8,788 k-points) and 93 s (9,386 k-points, spin-polarised) on 16 vCPUs.", "VASP, r²SCAN ΔSCF core-level binding energy from a ground state and a core-hole run, 2 runs: 3.7 min (32 atoms, 4×4×4 k-mesh) and 83 min (64 atoms, 75 k-points, spin-polarised) on 16 vCPUs (AMD EPYC).", "Together these used 24 vCPU-hours.", "Its runs, timed or not, include those on its reference."]}}